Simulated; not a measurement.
{"formula": "SrO", "space_group": "Fm-3m", "property": "relaxed structure and ground state", "method": {"name": "LAK", "program": "VASP 6.6.1", "in_general": "The crystal is relaxed with density functional theory in VASP, a plane-wave PAW code, using LAK, a meta-GGA functional, with spin. DFT starts from a learned potential's guess (PET-MAD or PET-OMat) where that lies near the starting structure, and from the starting structure too where the guess goes far. A few collinear magnetic orders are tried wherever a moment survives, and the relaxation keeps the starting symmetry unless such an order lowers it. All this is at 0 K, for perfectly ordered crystals, without zero-point energy, spin–orbit coupling, a Hubbard U or long-range dispersion forces. VASP gives the energies, forces and stresses, and our own optimiser moves the atoms and the cell, with the stress corrected for the finite cutoff."}, "values": {"volume_Å3_per_atom": 17.67, "density_g_per_cm3": 4.87, "formation_energy_eV_per_atom": -2.956, "band_gap_eV": 3.9, "least_direct_gap_eV": 4.0, "magnetic_order": "none"}, "structure": {"cell": {"a": 5.209}, "sites": [["Sr", "4a", 0, 0, 0], ["O", "4b", 0.5, 0.5, 0.5]], "relaxed_in": "LAK", "starting_structure": "a measured one from the Crystallography Open Database", "before_relaxation": {"space_group": "Fm-3m", "cell": {"a": 5.143}, "sites": [["Sr", "4a", 0, 0, 0], ["O", "4b", 0.5, 0.5, 0.5]]}}, "measured": ["Measured at 298 K: a = 5.161 Å (Verbraeken et al., Journal of Materials Chemistry, 2009; COD 7200689). The relaxed volume is 2.8% larger.", "The calculation began from the structure of COD 7102430 (Hayward, Chemical Communications, 2004, doi:10.1039/b312792c)."], "notes_on_the_results": {"notes": ["Relaxed SrO: space group Fm-3m, 2 atoms in the primitive cell, 17.67 Å³ per atom, 4.87 g/cm³", "Neighbours: Sr has 6 O at 2.60 Å [SrO₆ octahedron]. O has 6 Sr at 2.60 Å. The shortest Sr–Sr distance is 3.68 Å.", "Formation energy: −2.956 eV per atom, from fcc Sr (space group Fm-3m) and O₂ molecules.", "Magnetism: no moments survive from a start with parallel spins.", "Band gap (LAK): 3.90 eV, indirect, from Γ to X. The least direct gap is 4.00 eV, at X."]}, "run_times": {"this_calculation": ["VASP, LAK single point, 2 runs (2 atoms): 14 s (5×5×5 k-mesh, spin-polarised, light settings) and 21 s (8×8×8 k-mesh) on 4 vCPUs (AMD EPYC).", "The learned potential PET-OMat, finite-difference Hessian to precondition DFT's relaxation (2 atoms): 9 s on 4 vCPUs (AMD EPYC).", "VASP, LAK relaxation (2 atoms, 5×5×5 k-mesh, 3 steps): 34 s on 4 vCPUs (AMD EPYC).", "VASP, LAK single point with band energies (2 atoms, 6×6×6 k-mesh, bands at 86 k-points): 52 s on 4 vCPUs (AMD EPYC).", "Together these used 8.7 vCPU-minutes."]}}